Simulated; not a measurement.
{"formula": "Mg2NbN3", "space_group": "C2/c", "property": "refractive index and optical absorption", "method": {"name": "r²SCAN by independent particles, moved to HSE06's gap, without excitons, local fields, phonons or spin–orbit coupling", "program": "dft", "known_error": "In our tests on 54 crystals with direct gaps over 1.2 eV, it missed the refractive index measured below the gap by 3% on average, while Abbe numbers were about a quarter too high, and absorption near the edge was often only half the measured."}, "notes": ["The onsets share the error of HSE06's gap. In our tests on 150 semiconductors to which it gave 1 to 4 eV, HSE06 missed the measured gap by 0.3 eV on average, and was up to about 1 eV too narrow in ionic ones.", "Coordinates of k are in the reciprocal axes of the conventional cell.", "The remaining notes are on the crystal's structure and ground state.", "The gap in r²SCAN is typically 20 to 30% too narrow, by our tests."], "caution": "Some of these results are doubtful; see the notes after them.", "values": {"refractive_index_at_long_wavelengths": 2.45, "electronic_permittivity": 5.99, "refractive_index_at_589_nm": 2.6, "refractive_index_at_589_nm_by_polarisation": {"nearly perpendicular to the bc plane": 2.48, "along b": 2.56, "at 9° from c": 2.76}, "birefringence_at_long_wavelengths": 0.21, "birefringence_at_589_nm": 0.284, "abbe_number": null, "onset_of_direct_absorption_at_1_per_μm_eV": 3.03, "onset_above_band_gap_eV": 0.72, "onset_of_direct_absorption_at_10_per_μm_eV": 3.22, "direct_absorption_at_589_nm_per_μm": 0, "efficiency_of_an_ideal_solar_cell_0.5_μm_thick_by_direct_absorption_percent": 3.1}, "structure": {"cell": {"a": 9.485, "b": 6.153, "c": 5.7, "beta": 117.83}, "sites": [["Mg", "8f", 0.1649, 0.0806, 0.0772], ["Nb", "4e", 0, 0.4106, 0.25], ["N", "4e", 0, 0.0995, 0.25], ["N", "8f", 0.1563, 0.4303, 0.0736]], "relaxed_in": "r²SCAN", "starting_structure": "a calculated one from the Materials Project"}, "ground_state": {"method": "r²SCAN", "program": "dft", "energy_above_hull_meV_per_atom": 0, "magnetic_order": "none"}, "notes_on_the_results": {"notes": ["Every transition is moved up by 0.69 eV, which makes the least direct gap 3.02 eV, as in HSE06. The band gap in HSE06 is 2.31 eV, and without phonons nothing is absorbed between the two.", "The transition across r²SCAN's least direct gap, at a point near k = (0.32, 0, −0.19), is weak: its Kane energy 2|p|²/m is 0.48 eV, as a mean over polarisations. No transition at that point up to 3.0 eV higher has a mean Kane energy of 1 eV.", "Some polarisation reaches 1 per μm at 3.02 eV, and at 3.42 eV all of them do, a spread of 0.40 eV. The first polarisation lies at 44° from c and the last along b, 90° apart.", "Up to 10 eV, the mean ε₂, smoothed, has peaks of 4.9 at 3.6 eV and 8.8 at 8.0 eV.", "The mean index rises by 0.1530 from 656 to 486 nm, for an Abbe number of 10.5, which doesn't count, since with phonons the crystal would absorb some of that light across its indirect gap.", "Sunlight (AM1.5G) offers 8.8 mA/cm² above the band gap of 2.31 eV, of which a film 500 nm thick on a mirror, with no reflection at its front, absorbs 1.7 by direct transitions. With only the radiative loss of a perfect absorber with that gap, a film's efficiency would be 3.1%. With so indirect a gap a real film also absorbs with a phonon's help, as silicon does, and could be far more efficient."]}, "run_times": {"this_property": ["HSE06 single point with band energies (12 atoms, 60 k-points, bands at 5 k-points): 13 s on 16 vCPUs (AMD EPYC).", "r²SCAN single point with independent-particle optics, 2 runs (12 atoms, 5×5×5 k-mesh): 11 s (1 k-point for the optics, 28 empty bands) and 2.3 min (44 empty bands) on 4 vCPUs (AMD EPYC).", "Together these used 13 vCPU-minutes."]}}